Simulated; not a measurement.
{"formula": "NiMnFeS3", "space_group": "P2_1/m", "property": "electric field gradients and quadrupole couplings", "method": {"name": "r²SCAN+rVV10", "program": "our DFT code", "known_error": "In our tests on 74 crystals, none a known magnet or with a U, 83 quadrupole couplings lay typically 10% from the measured ones, but small ones can be far off, and in four salts with nearly degenerate d orbitals Fe's Mössbauer splittings were mostly 1.6 to 3 times too large."}, "notes": ["The gradients are for atoms at rest. Vzz is the tensor's principal value of largest size. A coupling is the size of eQVzz/h, for the isotope's tabulated quadrupole moment Q (Stone, IAEA, INDC(NDS)-0833, 2021). A site's number counts its element's sites in the structure's order.", "The gradient at Ni is less sure than the known error says. In our repeats of gradients over 0.3 × 10²¹ V/m² that passed our other checks, our DFT code's and VASP's sizes differed by over a quarter at 17 of 48 sites of Ni and 12 of 44 of Ir, against 4% of all others.", "The gradients are those of the magnetic state, whose order, uneven filling of the orbitals or slight distortion can give a site a gradient or an asymmetry that the structure's symmetry forbids. Where it makes a site's atoms differ, the largest is given. An NQR line leaves out the hyperfine field of that order, which would split it.", "The remaining notes are on the crystal's structure and ground state.", "r²SCAN+rVV10 can give a metal moments that are too large, or that the real one lacks, and can choose the wrong order."], "caution": "Some of these results are doubtful; see the notes after them.", "structure": {"cell": {"a": 6.477, "b": 3.505, "c": 9.253, "beta": 98.34}, "sites": [["Ni", "2e", 0.0631, 0.25, 0.4192], ["Mn", "2e", 0.221, 0.25, 0.697], ["Fe", "2e", 0.617, 0.25, 0.0862], ["S", "2e", 0.5664, 0.25, 0.8388], ["S", "2e", 0.7353, 0.25, 0.497], ["S", "2e", 0.9483, 0.25, 0.179]], "relaxed_in": "r²SCAN+rVV10", "starting_structure": "a calculated one from the Open Quantum Materials Database"}, "values": {"sites": {"Ni": {"Vzz_1e21_V_per_m2": 3.84, "asymmetry": 0.67, "isotope": "61Ni", "quadrupole_coupling_size_MHz": 15.1, "highest_NQR_line_MHz": 8.06}, "Mn": {"Vzz_1e21_V_per_m2": 1.66, "asymmetry": 0.19, "Vzz_axis": "at 41° to its shortest bond (to S)", "isotope": "55Mn", "quadrupole_coupling_size_MHz": 13.3, "highest_NQR_line_MHz": 3.96}, "Fe": {"Vzz_1e21_V_per_m2": -6.37, "asymmetry": 0.24}, "S1": {"Vzz_1e21_V_per_m2": -2.8, "asymmetry": 0.4, "isotope": "33S", "quadrupole_coupling_size_MHz": 4.7, "highest_NQR_line_MHz": 2.42}, "S2": {"Vzz_1e21_V_per_m2": -3.93, "asymmetry": 0.14, "isotope": "33S", "quadrupole_coupling_size_MHz": 6.59, "highest_NQR_line_MHz": 3.31}, "S3": {"Vzz_1e21_V_per_m2": -2.58, "asymmetry": 0.82, "isotope": "33S", "quadrupole_coupling_size_MHz": 4.33, "highest_NQR_line_MHz": 2.39}}}, "ground_state": {"method": "r²SCAN+rVV10", "program": "our DFT code", "energy_above_hull_meV_per_atom": 141, "magnetic_order": "antiferromagnetic"}, "notes_on_the_results": {"notes": ["By Löwdin's projections, Mn's d orbitals hold 5.53 electrons, and dxy + dx²−y² − (dxz + dyz)/2 − dz² is +0.02, with z along the axis of Vzz. These counts move charge from anions to cations, so they compare only between sites with like neighbours, and to about 0.03 electron. A positive imbalance makes Vzz more positive, but uneven p orbitals, which aren't counted, often outweigh it.", "At Ni, Fe, S1, S2 and S3, a coarser mesh of k-points may change the gradient by up to a quarter, or by 0.04 × 10²¹ V/m² where it is small.", "Where the asymmetry is near 1, Vzz's sign and axis say little.", "The remaining notes are on the crystal's structure and ground state.", "Against the structure on which the magnetic orders were first compared, the lowest one's relaxation strains the crystal by up to 1.4% and shifts atoms by up to 0.11 Å.", "The ground state's bands, in r²SCAN+rVV10, touch or overlap only slightly, and that functional can close a real gap."]}, "run_times": {"this_property": ["Our DFT code, r²SCAN+rVV10 single point with electric field gradients, 2 runs (24 atoms, spin-polarised): 66 s (216 k-points) and 2.3 min (462 k-points) on 16 vCPUs (AMD EPYC).", "Our DFT code, r²SCAN+rVV10 single point (24 atoms, 216 k-points, spin-polarised): 1.8 min on 16 vCPUs (AMD EPYC).", "Together these used 84 vCPU-minutes."]}}